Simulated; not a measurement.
{"formula": "Zn2SeS", "space_group": "R3m", "property": "core-level shift in X-ray photoemission", "of": {"line": "Se 3d", "reference": "2H-NbSe₂, in space group 194"}, "method": {"name": "r²SCAN without spin–orbit coupling, with a core electron taken out of one atom in a supercell of 64 atoms, and the valence electrons relaxed (ΔSCF). Our own script subtracts the reference crystal's result", "program": "VASP 6.6.1, with our DFT code and pydefect 0.10.1 for a charged supercell's images", "known_error": "In our tests on 31 lines of mostly covalent crystals with a gap and no oxygen or halogen, it missed the measured shifts by 0.3 eV on average, usually too high, and by about 0.9 in diamond, AlN and ZnS, while in ionic oxides most shifts were about 1 eV too high."}, "notes": ["The hole leaves the supercell charged. The screening part includes a correction of +0.31 eV for its periodic images, with the electrons' permittivity of 5.9 that our DFT code gives in r²SCAN.", "Counted from the valence band's top, as the known error's measurements of such crystals are too, a shift tells as much of that top as of the atom's charge. Counted from the Fermi level, as most spectra are, the line would lie higher by up to that top's real distance from the conduction band. The top is r²SCAN's, whose error differs between kinds of state, so a small shift between two crystals with unlike tops may be the functional's.", "A positive shift is a higher binding energy than the reference's. The initial-state part is from the level's depth in the ground state, and the screening part is positive where the hole is screened less well than in the reference. Satellites, vibrations and surfaces are left out.", "The level's depth is from the crystal's own cell, and the screening part from two runs of the supercell with the same settings, with the hole and without. There the hole's atom is a species of its own, and the others may have softer PAW files.", "The reference was calculated at its measured structure.", "The remaining notes are on the crystal's structure and ground state.", "The gap in r²SCAN is typically 20 to 30% too narrow, by our tests."], "values": {"binding_energy_from_the_valence_band_top_eV": 53.43, "binding_energy_shift_eV": 0.33, "initial_state_part_eV": -0.54, "screening_part_eV": 0.87, "counted_from": "the valence band's top", "reference_counted_from": "the Fermi level"}, "structure": {"cell": {"a": 3.908, "c": 19.163}, "sites": [["Zn", "3a", 0, 0, 0], ["Zn", "3a", 0, 0, 0.4926], ["Se", "3a", 0, 0, 0.6207], ["S", "3a", 0, 0, 0.1216]], "relaxed_in": "r²SCAN", "starting_structure": "a calculated one from the Materials Project"}, "ground_state": {"method": "r²SCAN", "program": "our DFT code", "energy_above_hull_meV_per_atom": 13, "magnetic_order": "none"}, "run_times": {"this_property": ["Our DFT code, r²SCAN DFPT permittivity and Born charges with their ground state (4 atoms, 256 k-points, further k-points of its own for the field's response): 33 s on 4 vCPUs (AMD EPYC).", "pydefect, image-charge correction: 2 s on 4 vCPUs (AMD EPYC).", "Its runs, timed or not, include those on its reference."]}}